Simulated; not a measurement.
{"formula": "Na3Li(SO4)2·6H2O", "space_group": "R3c", "property": "formation and cohesive energy", "units": {"formation energy": "eV per atom", "cohesive energy": "eV per atom"}, "notes": ["These energies are for 0 K, without zero-point motion, and without spin–orbit coupling unless their method names it.", "The starting structure is a calculated one from the Open Quantum Materials Database, with 64 atoms in the primitive cell.", "A method without structure_from relaxed the crystal itself. Its time sums all of its runs on this crystal, with any search of magnetic orders. A method with structure_from starts from that ground state, whose runs its time leaves out, and so does one with relaxed_again_from, which then relaxes the crystal by its own method. Runs on elements and free atoms, which many crystals share, are mostly left out too. Machines differ, so like runs' times can differ severalfold. K-points are counted before symmetry."], "calculated": {"the local density approximation": [{"method": "LDA", "program": "our DFT code", "notes": ["Its PAW files were made for PBE, and in tests two programs' LDA formation energies typically differed by 0.01 eV per atom, and by 0.02 in oxides."], "values": {"formation energy": -1.654}, "vCPU_hours": 0.5, "longest_run": "Our DFT code, LDA single point with band energies (64 atoms, 25 k-points, bands at 18 k-points): 35 s on 16 vCPUs (Intel Xeon)"}], "GGAs": [{"method": "BLYP", "program": "our DFT code", "values": {"formation energy": -1.329}, "vCPU_hours": 0.47, "longest_run": "Our DFT code, BLYP single point with band energies (64 atoms, 16 k-points, bands at 26 k-points): 41 s on 16 vCPUs (AMD EPYC)"}, {"method": "PBE", "program": "our DFT code", "values": {"formation energy": -1.376}, "vCPU_hours": 0.34, "longest_run": "Our DFT code, PBE relaxation (64 atoms, 25 k-points, 8 steps): 35 s on 16 vCPUs (Intel Xeon)"}, {"method": "PBEsol", "program": "our DFT code", "values": {"formation energy": -1.461}, "vCPU_hours": 0.66, "longest_run": "Our DFT code, PBEsol single point with band energies (64 atoms, 25 k-points, bands at 26 k-points): 50 s on 16 vCPUs (Intel Xeon)"}, {"method": "revPBE", "program": "our DFT code", "values": {"formation energy": -1.261}, "vCPU_hours": 0.26, "longest_run": "Our DFT code, revPBE single point with band energies (64 atoms, 16 k-points, bands at 4 k-points): 18 s on 4 vCPUs (AMD EPYC)"}, {"method": "RPBE", "program": "our DFT code", "values": {"formation energy": -1.26}, "vCPU_hours": 0.34, "longest_run": "Our DFT code, RPBE single point (64 atoms, 108 k-points): 28 s on 16 vCPUs (Intel Xeon)"}], "GGAs with dispersion forces": [{"method": "BEEF-vdW", "program": "VASP 6.6.1", "values": {"formation energy": -1.344}}, {"method": "optB86b-vdW", "program": "VASP 6.6.1", "values": {"formation energy": -1.431}}, {"method": "optB88-vdW", "program": "VASP 6.6.1", "values": {"formation energy": -1.442}}, {"method": "PBE+D3", "program": "our DFT code", "values": {"formation energy": -1.431}, "vCPU_hours": 0.62, "longest_run": "Our DFT code, PBE+D3 single point with band energies (64 atoms, 25 k-points, bands at 26 k-points): 57 s on 16 vCPUs (Intel Xeon)"}, {"method": "rev-vdW-DF2", "program": "VASP 6.6.1", "values": {"formation energy": -1.421}}, {"method": "revPBE+D3", "program": "our DFT code", "values": {"formation energy": -1.368}, "vCPU_hours": 0.47, "longest_run": "Our DFT code, revPBE+D3 single point with band energies (64 atoms, 25 k-points, bands at 26 k-points): 34 s on 16 vCPUs (Intel Xeon)"}, {"method": "rVV10", "program": "VASP 6.6.1", "values": {"formation energy": -1.432}}, {"method": "vdW-DF-cx", "program": "VASP 6.6.1", "values": {"formation energy": -1.407}}, {"method": "vdW-DF2", "program": "VASP 6.6.1", "values": {"formation energy": -1.382}}, {"method": "vdW-DF3-opt2", "program": "VASP 6.6.1", "values": {"formation energy": -1.45}}], "meta-GGAs": [{"method": "LAK", "program": "VASP 6.6.1", "values": {"formation energy": -1.489}}, {"method": "MS2", "program": "VASP 6.6.1", "values": {"formation energy": -1.373}}, {"method": "r²SCAN", "program": "our DFT code", "values": {"formation energy": -1.46, "cohesive energy": 3.91}, "vCPU_hours": 0.65, "longest_run": "Our DFT code, r²SCAN relaxation (64 atoms, 25 k-points, 5 steps): 43 s on 16 vCPUs (AMD EPYC)"}, {"method": "r²SCAN", "program": "VASP 6.6.1", "values": {"formation energy": -1.462, "cohesive energy": 3.9}}, {"method": "r²SCAN+D3", "program": "our DFT code", "values": {"formation energy": -1.488}, "vCPU_hours": 0.39, "longest_run": "Our DFT code, r²SCAN+D3 relaxation (64 atoms, 25 k-points, 7 steps): 27 s on 16 vCPUs (Intel Xeon)"}, {"method": "r²SCAN+D4", "program": "our DFT code", "values": {"formation energy": -1.484}, "vCPU_hours": 0.46, "longest_run": "Our DFT code, r²SCAN+D4 relaxation (64 atoms, 25 k-points, 7 steps): 28 s on 16 vCPUs (Intel Xeon)"}, {"method": "r²SCAN+rVV10", "program": "our DFT code", "values": {"formation energy": -1.492, "cohesive energy": 3.96}, "vCPU_hours": 0.5, "longest_run": "Our DFT code, r²SCAN+rVV10 single point (64 atoms, 108 k-points): 31 s on 16 vCPUs (Intel Xeon)"}, {"method": "SCAN", "program": "VASP 6.6.1", "values": {"formation energy": -1.487}}], "hybrid functionals": [{"method": "B3LYP", "program": "our DFT code", "values": {"formation energy": -1.416}, "vCPU_hours": 1.1, "longest_run": "Our DFT code, B3LYP relaxation (64 atoms, 2×2×2 k-mesh, 7 steps): 56 s on 16 vCPUs (AMD EPYC)"}, {"method": "HSE06", "program": "our DFT code", "values": {"formation energy": -1.432}, "vCPU_hours": 1.8, "longest_run": "Our DFT code, HSE06 relaxation (64 atoms, 2×2×2 k-mesh, 8 steps): 2.6 min on 16 vCPUs (Intel Xeon)"}, {"method": "HSE06+D3", "program": "our DFT code", "values": {"formation energy": -1.48}, "vCPU_hours": 1.1, "longest_run": "Our DFT code, HSE06+D3 relaxation (64 atoms, 2×2×2 k-mesh, 7 steps): 97 s on 16 vCPUs (Intel Xeon)"}, {"method": "HSEsol", "program": "our DFT code", "values": {"formation energy": -1.499}, "vCPU_hours": 3.9, "longest_run": "Our DFT code, HSEsol relaxation (64 atoms, 2×2×2 k-mesh, 7 steps): 11 min on 16 vCPUs (Intel Xeon)"}, {"method": "PBE0", "program": "our DFT code", "values": {"formation energy": -1.434}, "vCPU_hours": 1.0, "longest_run": "Our DFT code, PBE0 relaxation (64 atoms, 2×2×2 k-mesh, 7 steps): 52 s on 16 vCPUs (AMD EPYC)"}, {"method": "r²SCAN0", "program": "our DFT code", "values": {"formation energy": -1.49}, "vCPU_hours": 1.1, "longest_run": "Our DFT code, r²SCAN0 relaxation (64 atoms, 2×2×2 k-mesh, 6 steps): 57 s on 16 vCPUs (AMD EPYC)"}, {"method": "r²SCANh", "program": "our DFT code", "values": {"formation energy": -1.472}, "vCPU_hours": 1.3, "longest_run": "Our DFT code, r²SCANh relaxation (64 atoms, 2×2×2 k-mesh, 6 steps): 86 s on 16 vCPUs (Intel Xeon)"}]}, "without_a_value": [{"methods": ["AM05 in VASP"], "why": "It ran, and gave no value of this that we count. Its report says: Elemental S couldn't be calculated in AM05, so there is no formation energy."}, {"methods": ["revTPSS in VASP"], "why": "Our set-up doesn't run it."}, {"methods": ["OFR2 in VASP"], "why": "Our set-up doesn't run it."}]}